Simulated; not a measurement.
{"formula": "BaOs4Sb12", "space_group": "Im-3", "property": "orbital make-up of the electronic states", "method": {"name": "r²SCAN, with Löwdin's projections of the states", "program": "our DFT code", "known_error": "In our tests on 61 crystals, our DFT code and VASP agreed within 0.05 eV on a centre and 1 point on a share nine times in ten, but another choice of orbitals often changes a share by 10 to 60% of itself, and typically moves a centre by 0.1 eV, or by 0.3 for an early metal's d and 0.7 for a metal's p."}, "notes": ["Our DFT code projects the states on free atoms' orbitals, made orthogonal by Löwdin's method, and our own script averages over energy, so counts and shares are approximate.", "A shell's centre is the mean energy of the middle 80% of its filled states, over all its element's atoms, and its marks are the means around their 10% and 90% points. Its count includes its share of the bonds, so a formally empty shell has one too.", "Energies are from the Fermi level, and states are counted down to −12 eV, or −17 for Ba 5p, Sb 5s and Sb 5p. A shell may have gaps between its marks, so its centre is a mean and needn't be a level. Weight in a distant band can pull a mark far out, and the centre too.", "Densities of states are of both spins, and are converged to about 5%, except beside narrow peaks and in dips. Those at the Fermi level are averaged over about 0.1 eV, so beside a steep edge they take in its tail.", "The rest of the states lies in shells that aren't named, such as most elements' outer s, or in no orbital, as between the atoms. Most metals' empty p shells aren't projected on, so their neighbours' counts and shares take in part of that weight.", "The empty d shell of Ba is projected on for the shares, and not for the counts.", "The d shell of Ba is wide enough to take in part of the neighbours' states, so its weight at the Fermi level can be too high.", "These states are calculated without spin–orbit coupling, which would split Ba 5p, Os 5d and Sb 5p."], "structure": {"cell": {"a": 9.402}, "sites": [["Ba", "2a", 0, 0, 0], ["Os", "8c", 0.25, 0.25, 0.25], ["Sb", "24g", 0, 0.1586, 0.3433]], "relaxed_in": "r²SCAN", "starting_structure": "a calculated one from the Materials Project"}, "values": {"filled_shells": {"Ba 5p": {"electrons_per_atom": 6.0, "centre_eV": -13.47, "lower_mark_eV": -13.5, "upper_mark_eV": -12.4}, "Os 5d": {"electrons_per_atom": 7.4, "centre_eV": -1.83, "lower_mark_eV": -4.6, "upper_mark_eV": -0.3}, "Sb 5s": {"electrons_per_atom": 1.7, "centre_eV": -9.01, "lower_mark_eV": -11.1, "upper_mark_eV": -4.8}, "Sb 5p": {"electrons_per_atom": 3.3, "centre_eV": -2.77, "lower_mark_eV": -6.7, "upper_mark_eV": -0.5}}, "states_at_the_fermi_level_per_eV_per_atom": 0.75, "mean_states_per_eV_per_atom_in_ranges_from_the_fermi_level": {"−1.5 to 0 eV": 1.07, "−0.3 to 0 eV": 1.25, "0 to 0.3 eV": 0.37, "0 to 1.5 eV": 0.08}, "shares_at_the_fermi_level_percent": {"Sb 5p": 51, "Os 5d": 42, "Sb 5s": 2, "Ba 5d": 1, "the rest": 4}, "states_at_the_fermi_level_per_eV_per_atom_of_its_element": {"Ba 5d": 0.18, "Os 5d": 1.33, "Sb 5s": 0.016, "Sb 5p": 0.54}}, "ground_state": {"method": "r²SCAN", "program": "our DFT code", "energy_above_hull_meV_per_atom": 0, "magnetic_order": "none"}, "notes_on_the_results": {"notes": ["Within 1.5 eV of the Fermi level the density of states, per eV and atom and averaged over about 0.1 eV, is highest (1.36) at −1.00 eV. Unaveraged, it is under 0.002, as in a gap or a very light band, from about +0.70 to +1.60 eV.", "The remaining notes are on the crystal's structure and ground state.", "The ground state's Fermi level lies about 0.8 eV below a gap of about 0.8 eV, with 2 holes between them for every 17 atoms."]}, "run_times": {"this_property": ["Our DFT code, r²SCAN single point with density of states, 2 runs (17 atoms, 6×6×6 k-mesh, 10×10×10 k-mesh for the density of states): 32 to 35 s each on 16 vCPUs (AMD EPYC).", "Of these, the runs added for the analysis of the shells (methods run: r²SCAN) used 9.3 vCPU-minutes.", "Of these, the runs added for the analysis of the Fermi level (methods run: r²SCAN) used 8.5 vCPU-minutes.", "A calculation may also rest on runs that weren't added for it."]}}